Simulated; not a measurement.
{"formula": "Ho2RhSi3", "space_group": "P6_3/mmc", "property": "phonon-limited electrical resistivity", "method": {"name": "Harmonic phonons and their coupling to the electrons by linear response in r²SCAN, without spin–orbit coupling, and then the Boltzmann equation, whose result our own script scales to the converged plasma energy", "program": "our DFT code", "known_error": "In our tests it gave 0.35 to 1.6 times the measured resistivities of 37 compounds, and typically 0.85 times, but no crystal in those tests has 4f moments."}, "notes": ["The mesh of phonons stands for a supercell 16 Å wide. The electrons' smearing of 0.4 eV, with which the phonons were calculated, can hide a weak charge-density wave. For the sums over the Fermi surface, the phonons and their coupling were interpolated onto a much denser mesh.", "The resistivity that is given without an axis is the inverse of the conductivity's mean over directions, the mean free path is a mean too, and the plasma energy a root mean square.", "The 4f moments of Ho, which would scatter the carriers too, are left out.", "In our tests on 20 superconductors, λ in r²SCAN was typically 1.5 times the value inferred from experiment.", "The remaining notes are on the crystal's structure and ground state.", "A measured crystal that otherwise matches it is reported with a distortion to a lower symmetry, which the calculated one lacks.", "The crystal's relaxation began in space group P-62c with 24 atoms in the primitive cell, and ended within 0.03 Å of the higher symmetry of space group P6_3/mmc.", "Ho is calculated as trivalent, with its 4f electrons held in the core, so their moment and levels are left out. Its PAW file is pslibrary's, regenerated with an added f projector that was set by agreement with VASP."], "caution": "Some of these results are doubtful; see the notes after them.", "structure": {"cell": {"a": 8.115, "c": 7.847}, "sites": [["Ho", "2b", 0, 0, 0.25], ["Ho", "6h", 0.4921, 0.9842, 0.25], ["Rh", "4f", "1/3", "2/3", 0.5311], ["Si", "12k", 0.167, 0.334, 0.5003]], "relaxed_in": "r²SCAN", "starting_structure": "a measured one from the Crystallography Open Database"}, "values": {"resistivity_300K_microohm_cm": 34, "resistivity_by_axis_300K_microohm_cm": {"a": 33, "c": 36}, "resistivity_rise_300K_percent_per_K": 0.38, "resistivity_77K_microohm_cm": 4.6, "resistivity_of_8nm_wire_along_best_of_three_axes_300K_microohm_cm": 60, "current_weighted_mean_free_path_300K_nm": 11, "drude_lifetime_300K_fs": 18, "electronic_thermal_conductivity_by_wiedemann_franz_300K_W_per_m_K": 22, "plasma_energy_eV": 2.9, "plasma_energy_by_axis_eV": {"a": 2.8, "c": 3.0}, "root_mean_square_fermi_speed_1e6_m_per_s": 0.5, "states_of_both_spins_at_fermi_level_per_eV_per_atom": 0.23, "electron_phonon_coupling_lambda": 0.25, "transport_electron_phonon_coupling": 0.25, "phonon_energy_below_which_half_of_the_transport_coupling_lies_meV": 19, "phonon_energy_below_which_half_of_the_resistivity_at_77K_lies_meV": 14}, "ground_state": {"method": "r²SCAN", "program": "our DFT code", "energy_above_hull_meV_per_atom": 0, "magnetic_order_without_4f_moments": "none"}, "notes_on_the_results": {"notes": ["The density of states is averaged over much less than 0.1 eV, and a mean over that range differs from it.", "In μΩ cm, the resistivity is 1207 times the transport coupling, λ_tr, over the square of the plasma energy in eV, times 0.93 for how fully 300 K excites the phonons, and times 1.01 for the rest: the current favours the states that scatter least, and the bands change within kT of the Fermi level. The rise with temperature and the value at 77 K are by Ziman's formula, which at 77 K lay 10 to 80% above the full Boltzmann equation in our tests.", "The wire is a square one along c, the best of three directions at right angles, whose walls scatter every electron diffusely. Wires in other directions may differ: in our two tests on cubic metals, they gave up to 7% more in NiAl, and about twice as much in ReO₃.", "The mean free path isn't scaled to the converged plasma energy, and its convergence with the mesh for the Fermi surface wasn't checked. With an eighth of the points on the mesh for the Fermi surface, the resistivity comes out 2% lower, and changes by up to 3% along single directions, and the wire's differs by 2%. The full mesh's density of states is within 3% of the converged one. The phonons' own mesh wasn't refined."]}, "run_times": {"this_property": ["Our DFT code, r²SCAN single point (24 atoms, 3×3×3 k-mesh): 14 s on 4 vCPUs (AMD EPYC).", "Our DFT code, r²SCAN single point (24 atoms, 252 k-points): 17 s on 16 vCPUs (AMD EPYC).", "Our DFT code, r²SCAN relaxation (24 atoms, 5×5×5 k-mesh, 2 steps): 10 s on 16 vCPUs (AMD EPYC).", "Our DFT code, r²SCAN DFPT electron–phonon coupling with its ground state, Boltzmann resistivity and Eliashberg equations (24 atoms, 4×4×4 k-mesh, 2×2×2 q-mesh, 12×12×12 fine k- and q-mesh): 35 min on 60 vCPUs (AMD EPYC).", "Together these used 35 vCPU-hours."]}}